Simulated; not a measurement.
{"formula": "IrPt4Zn5", "space_group": "P4/mmm", "property": "orbital make-up of the electronic states", "method": {"name": "r²SCAN, with Löwdin's projections of the states", "program": "our DFT code", "known_error": "In our tests on 61 crystals, our DFT code and VASP agreed within 0.05 eV on a centre and 1 point on a share nine times in ten, but another choice of orbitals often changes a share by 10 to 60% of itself, and typically moves a centre by 0.1 eV, or by 0.3 for an early metal's d and 0.7 for a metal's p."}, "notes": ["Our DFT code projects the states on free atoms' orbitals, made orthogonal by Löwdin's method, and our own script averages over energy, so counts and shares are approximate.", "A shell's centre is the mean energy of the middle 80% of its filled states, over all its element's atoms, and its marks are the means around their 10% and 90% points. Its count includes its share of the bonds, so a formally empty shell has one too.", "In our tests against measurement (in arXiv:1505.05245 and arXiv:2007.11150), r²SCAN put the d states of Zn and Cd 1.6 to 3.2 eV too high.", "Energies are from the Fermi level, and states are counted down to −12 eV, or −17 for Zn 3d. A shell may have gaps between its marks, so its centre is a mean and needn't be a level. Weight in a distant band can pull a mark far out, and the centre too.", "Densities of states are of both spins, and are converged to about 5%, except beside narrow peaks and in dips. Those at the Fermi level are averaged over about 0.1 eV, so beside a steep edge they take in its tail.", "These states are calculated without spin–orbit coupling, which would split Ir 5d and Pt 5d."], "caution": "Some of these results are doubtful; see the notes after them.", "structure": {"cell": {"a": 2.861, "c": 17.165}, "sites": [["Ir", "1a", 0, 0, 0], ["Pt", "2g", 0, 0, 0.198], ["Pt", "2g", 0, 0, 0.3993], ["Zn", "1d", 0.5, 0.5, 0.5], ["Zn", "2h", 0.5, 0.5, 0.0968], ["Zn", "2h", 0.5, 0.5, 0.298]], "relaxed_in": "r²SCAN", "starting_structure": "a calculated one from the Alexandria database"}, "values": {"filled_shells": {"Ir 5d": {"electrons_per_atom": 8.4, "centre_eV": -2.34, "lower_mark_eV": -5.6, "upper_mark_eV": -0.5}, "Pt 5d": {"electrons_per_atom": 9.3, "centre_eV": -3.33, "lower_mark_eV": -6.1, "upper_mark_eV": -1.5}, "Zn 3d": {"electrons_per_atom": 10.0, "centre_eV": -7.28, "lower_mark_eV": -7.8, "upper_mark_eV": -6.1}}, "states_at_the_fermi_level_per_eV_per_atom": 0.28, "mean_states_per_eV_per_atom_in_ranges_from_the_fermi_level": {"−1.5 to 0 eV": 0.55, "−0.3 to 0 eV": 0.32, "0 to 0.3 eV": 0.26, "0 to 1.5 eV": 0.25}, "shares_at_the_fermi_level_percent": {"Ir 5d": 31, "Pt 5d": 25, "Zn 3d": 2, "the rest": 41}, "states_at_the_fermi_level_per_eV_per_atom_of_its_element": {"Ir 5d": 0.86, "Pt 5d": 0.18, "Zn 3d": 0.012}}, "ground_state": {"method": "r²SCAN", "program": "our DFT code", "energy_above_hull_meV_per_atom": 22, "magnetic_order": "none"}, "notes_on_the_results": {"notes": ["Within 1.5 eV of the Fermi level the density of states, per eV and atom and averaged over about 0.1 eV, is highest (0.77) at the lower end of that range. Within 1.5 eV of the Fermi level it is lowest (0.19) at +0.85 eV.", "The rest of the states lies in shells that aren't named, such as most elements' outer s, or in no orbital, as between the atoms. At the Fermi level it is so large that the named shells are a poor description. Most metals' empty p shells aren't projected on, so their neighbours' counts and shares take in part of that weight."]}, "run_times": {"this_property": ["Our DFT code, r²SCAN single point with density of states (10 atoms, 432 k-points, 2,116-point k-mesh for the density of states): 20 s on 16 vCPUs (AMD EPYC)."]}}